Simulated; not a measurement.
{"formula": "CsPbI3", "space_group": "Pnma", "property": "relaxed structure and ground state", "method": {"name": "revPBE", "program": "dft", "in_general": "The crystal is relaxed with density functional theory in a plane-wave PAW code, using revPBE, a GGA functional, with spin. DFT starts from a learned potential's guess (PET-MAD or PET-OMat) where that lies near the starting structure, and from the starting structure too where the guess goes far. A few collinear magnetic orders are tried wherever a moment survives, and the relaxation keeps the starting symmetry unless such an order lowers it. All this is at 0 K, for perfectly ordered crystals, without zero-point energy, spin–orbit coupling, a Hubbard U or long-range dispersion forces.", "caveats": ["Spin–orbit coupling, which is left out, may narrow this gap. In our tests on 186 insulators with lead, pooled over methods from PBE and r²SCAN to hybrids and G₀W₀, it took 0.3 eV off the gap in the median, and up to 1.4.", "Two forms have this group. This is the yellow one, and the black perovskite is calculated apart."]}, "values": {"volume_Å3_per_atom": 53.6, "density_g_per_cm3": 4.47, "formation_energy_eV_per_atom": -1.05, "band_gap_eV": 2.66, "least_direct_gap_eV": 2.69, "magnetic_order": "none"}, "structure": {"cell": {"a": 11.529, "b": 4.989, "c": 18.638}, "sites": [["Cs", "4c", 0.0587, 0.25, 0.1757], ["Pb", "4c", 0.3357, 0.25, 0.943], ["I", "4c", 0.2193, 0.25, 0.79], ["I", "4c", 0.3292, 0.25, 0.5047], ["I", "4c", 0.4867, 0.25, 0.1041]], "relaxed_in": "revPBE", "starting_structure": "a measured one from the Crystallography Open Database", "before_relaxation": {"space_group": "Pnma", "cell": {"a": 10.45, "b": 4.796, "c": 17.76}, "sites": [["Cs", "4c", 0.0843, 0.25, 0.1709], ["Pb", "4c", 0.3397, 0.25, 0.938], ["I", "4c", 0.2009, 0.25, 0.7872], ["I", "4c", 0.3367, 0.25, 0.5016], ["I", "4c", 0.4681, 0.25, 0.1145]]}}, "measured": ["Measured at 295 K: a = 10.450 Å, b = 4.796 Å and c = 17.760 Å (Straus et al., Journal of the American Chemical Society, 2019; COD 4127358). The relaxed volume is 20.4% larger. In the measured cell, the relaxed fractional coordinates put every atom within 0.29 Å of its measured place. One Pb atom's 6 nearest I in the measured crystal lie at a mean of 3.24 Å, and in the relaxed one the same atoms lie at a mean of 3.33 Å. Either the calculation or the measurement may be at fault, since published coordinates are often much less sure than the cell."], "notes_on_the_results": {"notes": ["Relaxed CsPbI₃: space group Pnma, 20 atoms in the primitive cell, 53.60 Å³ per atom, 4.47 g/cm³", "Neighbours: Cs has 8 I at 4.11 to 4.28 Å [1 more I at 5.11 Å]. Pb has 6 I (1 at 3.15, 4 at 3.34 and 1 at 3.47 Å) [PbI₆ octahedron, uneven bonds, angles 83 to 97°]. I1 has 1 Pb at 3.15 Å and 4 Cs (2 at 4.11 and 2 at 4.16 Å). I2 has 2 Pb at 3.34 Å (97° apart) and 3 Cs (2 at 4.25 and 1 at 4.28 Å). I3 has 3 Pb (2 at 3.34 and 1 at 3.47 Å) and 1 Cs at 4.19 Å.", "Formation energy: −1.050 eV per atom, from bcc Cs (space group Im-3m), fcc Pb (space group Fm-3m) and solid I₂ (space group Cmce).", "Magnetism: no moments survive from a start with parallel spins.", "Band gap (revPBE): 2.66 eV, indirect, from a point near k = (0, 0.29, 0) to the zone-boundary point k = (0.5, 0, 0.5). The least direct gap is 2.69 eV, at a point near k = (0.44, 0, 0). Spin–orbit coupling, which is left out, may narrow this gap. In our tests on 186 insulators with lead, pooled over methods from PBE and r²SCAN to hybrids and G₀W₀, it took 0.3 eV off the gap in the median, and up to 1.4. Here k is in the reciprocal axes of the conventional cell."]}, "run_times": {"this_calculation": ["revPBE single point (20 atoms, 12 k-points, spin-polarised): 44 s on 4 vCPUs (AMD EPYC).", "revPBE relaxation, 2 runs (20 atoms, 12 k-points): 26 s (2 steps) and 72 s (9 steps) on 4 vCPUs (AMD EPYC).", "revPBE relaxation (20 atoms, 42 k-points, 2 steps): 26 s on 16 vCPUs (Intel Xeon).", "revPBE single point with band energies, 3 runs (20 atoms, 12 k-points): from 27 s (bands at 16 k-points) to 90 s (bands at 35 k-points) on 16 vCPUs (Intel Xeon), summing to 2.6 min.", "Together these used 57 vCPU-minutes."]}}